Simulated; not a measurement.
{"material": "ZrO2 with La on 6.25% of the cation sites and Mo on 3.12% of the cation sites, stress-free", "wanted": "its permittivity, stiffness and piezoelectric constants", "series": ["Fluorite oxides with 2 La on cation sites and 1 Mo on cation sites, in a cell of 32 formula units, stress-free: the host changes", "ZrO2 with 2 X on cation sites and 1 Mo on cation sites, in a cell of 32 formula units, stress-free: the element X changes", "ZrO2 with 2n La on cation sites and n Mo on cation sites, in a cell of 32 formula units, stress-free: the number n changes"], "method": "Plane-wave PAW DFT in our DFT code, at 0 K, in a neutral periodic cell of 32 formula units, Zr29La2MoO64, with a smooth cutoff centred at 570 eV (510 in HSE06). Structures were searched with the learned potential PET-MAD, and relaxed on the forces of r²SCAN+rVV10. The cations are in one fixed quasi-random arrangement. The search for the tetragonal phase leans against forms in which Hf and Zr lose their eighth bond, so such a form can lie lower. The cell's edges are relaxed and its angles held, but for the monoclinic one. Values in r²SCAN, PBEsol, LDA and HSE06 are each relaxed again in that functional, on its own lattice. Gaps are between the last filled and the first empty level on four k-points that include Γ, after a search for lower electronic states. Optical permittivities and Born charges are by perturbation theory, on k-points that our DFT code refines. The ions' harmonic response, the stiffness and the Berry phases are by finite differences on the k-point (¼, ¼, ¼), and in HSE06 on those four points.", "definitions": "Permittivities are relative and at fixed strain, stiffnesses are at fixed field, and piezoelectric constants are the proper ones. All are those of one domain, with no part from moving walls, hopping defects or a change of phase. Axes 1, 2 and 3 are x, y and z, which lie along or near each cell's a, b and c. In the polar phase a is the long axis, and c points along the polarisation as counted from the fluorite structure. The tetragonal phase has a cell like the fluorite's, and its fourfold axis is that of its largest shift, which is usually a. d33f is along c, with the plane across it clamped. A mean is a third of the trace. The effective polar frequency is that at which one vibration with all the Born charges' strength would give the ions' part of the permittivity. The shifts are means along axis 3, for a field or a strain along it, and linearity is tested only there. Coordinations are Hoppe's effective ones.", "known_errors": ["Mean errors of r²SCAN+rVV10 against measurements at room temperature, with marks that were set beforehand: monoclinic and polar fluorites' static permittivity, 17% on 4 values (mark 25%); bulk yttria-stabilised zirconia's static permittivity, 21% on 4 values (mark 20%) and 44% on 1 change with doping, which misses; doped tetragonal and cubic films' static permittivity, 41% on 6 values (mark 25%), which misses; yttria-stabilised zirconia's optical permittivity, 9% on 1 value (mark 10%).", "For HfO2 and its alloys alone, the sizes were off by these amounts: static permittivity −31 to +145% (8 values).", "For ZrO2 and its alloys alone, the sizes were off by these amounts: static permittivity −11 to +27% (6 values); optical permittivity +9% (1 value).", "Laboratories differ by up to about half on these permittivities. Stiffnesses, piezoelectric constants, strained films and uncompensated vacancies weren't checked against measurements.", "Against denser k-meshes, in one or two doped cells, the semilocal permittivities, stiffnesses and e33 moved by 0.2% at most, and the shears' e by under 2%, but the one k-point splits tetragonal HfO2's two equal principal values by up to 6%.", "In 16 polar cells VASP, along our DFT code's patterns of shifts, differed on average by 2.9% in the ions' part of ε33, 3.7% in e33 and 0.6% in C33.", "In 3 doped hafnias, the standard deviation between two or three quasi-random arrangements was 0 to 2% in the monoclinic phase's mean static permittivity, 1 to 5% in the polar one's, 18 to 39% in the tetragonal one's and 7 to 43% in e33.", "In 5 doped zirconias, the standard deviation between two or three quasi-random arrangements was 0 to 1% in the monoclinic phase's mean static permittivity, 1 to 10% in the polar one's, 2 to 7% in the tetragonal one's and 3 to 32% in e33."], "phases": {"polar orthorhombic (Pca2₁)": {"mean_static_permittivity": {"r²SCAN+rVV10": 28.6, "r²SCAN": 28.9, "PBEsol": 29.7, "LDA": 27.3, "HSE06": 27.8}, "static_permittivity_11_22_33": {"r²SCAN+rVV10": [23.0, 30.9, 31.7], "r²SCAN": [23.5, 31.3, 31.8], "PBEsol": [24.4, 32.9, 31.9], "LDA": [22.9, 29.9, 29.1], "HSE06": [22.6, 30.3, 30.6]}, "mean_optical_permittivity": {"r²SCAN+rVV10": 5.13, "r²SCAN": 5.06, "PBEsol": 5.61, "LDA": 5.61, "HSE06": 4.68}, "e33_C_per_m2": {"r²SCAN+rVV10": -2.25, "r²SCAN": -1.71, "PBEsol": -1.98, "LDA": -2.1, "HSE06": -1.46}, "e31_C_per_m2": {"r²SCAN+rVV10": -2.77, "r²SCAN": -2.49, "PBEsol": -2.34, "LDA": -1.63, "HSE06": -2.34}, "e32_C_per_m2": {"r²SCAN+rVV10": -2.3, "r²SCAN": -2.03, "PBEsol": -2.01, "LDA": -1.78, "HSE06": -1.79}, "e15_C_per_m2": {"r²SCAN+rVV10": -0.33, "r²SCAN": -0.42, "PBEsol": -0.31, "LDA": -0.19, "HSE06": -0.43}, "e24_C_per_m2": {"r²SCAN+rVV10": 0.7, "r²SCAN": 0.64, "PBEsol": 0.75, "LDA": 0.83, "HSE06": 0.58}, "d33_pm_per_V": {"r²SCAN+rVV10": -3.8, "r²SCAN": -2.1, "PBEsol": -3.4, "LDA": -4.5, "HSE06": -1.5}, "d31_pm_per_V": {"r²SCAN+rVV10": -7.4, "r²SCAN": -7.6, "PBEsol": -5.7, "LDA": -2.0, "HSE06": -7.1}, "d32_pm_per_V": {"r²SCAN+rVV10": -3.0, "r²SCAN": -3.1, "PBEsol": -2.7, "LDA": -2.4, "HSE06": -2.4}, "d15_pm_per_V": {"r²SCAN+rVV10": -4.4, "r²SCAN": -6.6, "PBEsol": -4.2, "LDA": -2.3, "HSE06": -6.7}, "d24_pm_per_V": {"r²SCAN+rVV10": 8.7, "r²SCAN": 9.1, "PBEsol": 10.1, "LDA": 10.4, "HSE06": 8.0}, "d33f_pm_per_V": {"r²SCAN+rVV10": -6.63, "r²SCAN": -4.89, "PBEsol": -5.91, "LDA": -6.1, "HSE06": -3.96}, "C11_C22_C33_GPa": {"r²SCAN+rVV10": [292, 353, 342], "r²SCAN": [267, 344, 350], "PBEsol": [299, 348, 337], "LDA": [355, 373, 348], "HSE06": [272, 361, 367]}, "C23_C13_C12_GPa": {"r²SCAN+rVV10": [115, 85, 113], "r²SCAN": [116, 82, 99], "PBEsol": [118, 94, 121], "LDA": [131, 119, 151], "HSE06": [124, 86, 105]}, "C44_C55_C66_GPa": {"r²SCAN+rVV10": [81, 73, 109], "r²SCAN": [76, 62, 95], "PBEsol": [76, 70, 104], "LDA": [81, 81, 115], "HSE06": [78, 61, 94]}, "Hill_bulk_and_shear_moduli_GPa": {"r²SCAN+rVV10": [177, 95], "r²SCAN": [169, 88], "PBEsol": [182, 91], "LDA": [208, 99], "HSE06": [178, 89]}, "gap_eV": {"r²SCAN+rVV10": 2.26, "r²SCAN": 2.33, "PBEsol": 1.98, "LDA": 1.94, "HSE06": 3.57}, "lattice_constants_A": {"r²SCAN+rVV10": [5.305, 5.103, 5.12], "r²SCAN": [5.341, 5.117, 5.138], "PBEsol": [5.287, 5.091, 5.108], "LDA": [5.238, 5.056, 5.067], "HSE06": [5.329, 5.102, 5.123]}, "what_explains_them_in_r²SCAN+rVV10": {"volume_per_cation_site_A3": 34.65, "density_g_per_cm3": 6.055, "by_element": {"La": {"coordination": 6.8, "bond_A": 2.378, "bader_charge_e": 2.15, "mean_born_charge_e": 4.37, "shift_against_O_pm_per_MV_per_cm": 1.36, "shift_against_O_pm_per_percent_of_strain": -2.51}, "Zr": {"coordination": 6.6, "bond_A": 2.146, "bader_charge_e": 2.69, "mean_born_charge_e": 5.4, "shift_against_O_pm_per_MV_per_cm": 1.09, "shift_against_O_pm_per_percent_of_strain": -1.43}, "Mo": {"coordination": 5.4, "bond_A": 1.929, "bader_charge_e": 2.84, "mean_born_charge_e": 6.4, "shift_against_O_pm_per_MV_per_cm": 1.52, "shift_against_O_pm_per_percent_of_strain": -2.67}, "O": {"coordination": 3.2, "bond_A": 2.139, "bader_charge_e": -1.33, "mean_born_charge_e": -2.68}}, "largest_shear_stress_that_the_held_shape_leaves_GPa": 0.9, "anions'_mean_polar_shift_A": 0.274, "effective_polar_frequency_per_cm": 281, "ions'_part_of_the_permittivity_33": {"linear": 26.6, "between fields of ±1 MV/cm": 26.7}, "with_the_ions_clamped": {"e33_C_per_m2": 0.65, "C33_GPa": 414}, "ions'_part_of_e33_C_per_m2": {"linear": -2.9, "between strains of ±0.5%": -2.92}}}, "tetragonal (P4₂/nmc)": {"mean_static_permittivity": {"r²SCAN+rVV10": 38.5, "r²SCAN": 43.8, "PBEsol": 44.2, "LDA": 37.8, "HSE06": 42.9}, "static_permittivity's_principal_values": {"r²SCAN+rVV10": [24.0, 41.1, 50.3], "r²SCAN": [23.0, 50.7, 57.7], "PBEsol": [23.2, 54.1, 55.2], "LDA": [23.8, 44.3, 45.4], "HSE06": [23.4, 49.3, 56.1]}, "mean_optical_permittivity": {"r²SCAN+rVV10": 5.13, "r²SCAN": 5.09, "PBEsol": 5.61, "LDA": 5.62, "HSE06": 4.73}, "Hill_bulk_and_shear_moduli_GPa": {"r²SCAN+rVV10": [175, 57]}, "gap_eV": {"r²SCAN+rVV10": 2.79, "r²SCAN": 2.8, "PBEsol": 2.45, "LDA": 2.42, "HSE06": 4.04}, "lattice_constants_A": {"r²SCAN+rVV10": [5.21, 5.148, 5.116], "r²SCAN": [5.244, 5.154, 5.129], "PBEsol": [5.111, 5.203, 5.111], "LDA": [5.074, 5.14, 5.074], "HSE06": [5.222, 5.138, 5.114]}, "share_of_Hf_and_Zr_with_eight_bonds_of_those_that_vacancies_allow": {"r²SCAN+rVV10": 0.93, "r²SCAN": 0.93, "PBEsol": 1.0, "LDA": 1.0, "HSE06": 0.93}, "what_explains_them_in_r²SCAN+rVV10": {"volume_per_cation_site_A3": 34.31, "density_g_per_cm3": 6.116, "by_element": {"La": {"coordination": 7.9, "bond_A": 2.415, "bader_charge_e": 2.16, "mean_born_charge_e": 4.29, "shift_against_O_pm_per_MV_per_cm": 1.6}, "Zr": {"coordination": 6.7, "bond_A": 2.155, "bader_charge_e": 2.69, "mean_born_charge_e": 5.45, "shift_against_O_pm_per_MV_per_cm": 1.8}, "Mo": {"coordination": 4.1, "bond_A": 1.805, "bader_charge_e": 2.81, "mean_born_charge_e": 5.83, "shift_against_O_pm_per_MV_per_cm": 1.1}, "O": {"coordination": 3.2, "bond_A": 2.144, "bader_charge_e": -1.33, "mean_born_charge_e": -2.7}}, "largest_shear_stress_that_the_held_shape_leaves_GPa": 0.2, "anions'_mean_tetragonal_shift_along_a_b_c_A": [0.23, 0.13, 0.0], "effective_polar_frequency_per_cm": 235, "ions'_part_of_the_permittivity_33": {"linear": 44.5, "between fields of ±1 MV/cm": 44.5}}}, "monoclinic (P2₁/c)": {"mean_static_permittivity": {"r²SCAN+rVV10": 21.5, "r²SCAN": 22.5, "PBEsol": 22.4, "LDA": 21.0, "HSE06": 21.7}, "static_permittivity's_principal_values": {"r²SCAN+rVV10": [17.1, 22.7, 24.6], "r²SCAN": [18.2, 23.2, 26.1], "PBEsol": [17.9, 23.4, 26.0], "LDA": [16.8, 21.9, 24.1], "HSE06": [17.8, 22.4, 24.9]}, "mean_optical_permittivity": {"r²SCAN+rVV10": 5.0, "r²SCAN": 4.9, "PBEsol": 5.42, "LDA": 5.44, "HSE06": 4.54}, "Hill_bulk_and_shear_moduli_GPa": {"r²SCAN+rVV10": [140, 82]}, "gap_eV": {"r²SCAN+rVV10": 2.25, "r²SCAN": 2.45, "PBEsol": 1.94, "LDA": 1.93, "HSE06": 3.66}, "lattice_constants_A": {"r²SCAN+rVV10": [5.307, 5.16, 5.265], "r²SCAN": [5.413, 5.197, 5.22], "PBEsol": [5.323, 5.162, 5.24], "LDA": [5.254, 5.117, 5.213], "HSE06": [5.397, 5.189, 5.2]}, "what_explains_them_in_r²SCAN+rVV10": {"angles_deg": [90.0, 90.0, 98.7], "volume_per_cation_site_A3": 35.63, "density_g_per_cm3": 5.889, "by_element": {"La": {"coordination": 6.7, "bond_A": 2.359, "bader_charge_e": 2.14, "mean_born_charge_e": 4.35, "shift_against_O_pm_per_MV_per_cm": 0.61}, "Zr": {"coordination": 6.7, "bond_A": 2.145, "bader_charge_e": 2.68, "mean_born_charge_e": 5.34, "shift_against_O_pm_per_MV_per_cm": 0.64}, "Mo": {"coordination": 5.5, "bond_A": 1.935, "bader_charge_e": 2.84, "mean_born_charge_e": 6.34, "shift_against_O_pm_per_MV_per_cm": 0.61}, "O": {"coordination": 3.3, "bond_A": 2.14, "bader_charge_e": -1.33, "mean_born_charge_e": -2.65}}, "largest_shear_stress_that_the_held_shape_leaves_GPa": 1.0, "effective_polar_frequency_per_cm": 331, "ions'_part_of_the_permittivity_33": {"linear": 17.5, "between fields of ±1 MV/cm": 17.5}}}}, "changes": {"from": "ZrO2, stress-free", "the polar phase's mean static permittivity": {"r²SCAN+rVV10": 3.6, "r²SCAN": 3.1, "PBEsol": 3.3, "LDA": 2.8, "HSE06": 3.0, "methods_agree_on_the_sign": "yes"}, "the polar phase's e33, in C/m²": {"r²SCAN+rVV10": -0.59, "r²SCAN": -0.23, "PBEsol": -0.42, "LDA": -0.32, "HSE06": -0.05, "methods_agree_on_the_sign": "yes"}, "the polar phase's d33 with its plane clamped, in pm/V": {"r²SCAN+rVV10": -2.2, "r²SCAN": -0.99, "PBEsol": -1.62, "LDA": -1.34, "HSE06": -0.4, "methods_agree_on_the_sign": "yes"}, "the tetragonal phase's mean static permittivity": {"r²SCAN+rVV10": -10.2, "r²SCAN": -13.0, "PBEsol": -7.3, "LDA": -2.4, "HSE06": -9.4, "methods_agree_on_the_sign": "yes"}, "the monoclinic phase's mean static permittivity": {"r²SCAN+rVV10": 1.7, "r²SCAN": 2.4, "PBEsol": 1.8, "LDA": 1.5, "HSE06": 2.5, "methods_agree_on_the_sign": "yes"}}, "r²SCAN+rVV10_structure_of_the_polar_phase": {"cell_A": [[10.609, 0.0, 0.0], [0.0, 10.205, 0.0], [0.0, 0.0, 10.241]], "fractional_positions": {"La": "0.9931 0.9976 0.9982; 0.4950 0.5005 0.4983", "Zr": "0.9842 0.9910 0.4990; 0.0140 0.7536 0.7461; 0.0137 0.7560 0.2519; 0.9854 0.4920 0.0008; 0.9867 0.4894 0.4998; 0.0188 0.2567 0.7435; 0.0174 0.2603 0.2538; 0.7633 0.9897 0.7500; 0.7648 0.9908 0.2523; 0.7377 0.7599 0.0082; 0.7330 0.7657 0.5023; 0.7653 0.4891 0.2492; 0.7267 0.2567 0.0011; 0.7393 0.2521 0.4958; 0.4827 0.9910 0.9999; 0.4846 0.9967 0.5000; 0.5061 0.7642 0.7500; 0.5151 0.7612 0.2472; 0.4837 0.4920 0.0014; 0.5117 0.2547 0.7522; 0.5136 0.2561 0.2498; 0.2623 0.9895 0.7492; 0.2653 0.9907 0.2509; 0.2344 0.7529 0.9975; 0.2309 0.7594 0.4977; 0.2649 0.4889 0.7514; 0.2646 0.4917 0.2488; 0.2350 0.2615 0.0041; 0.2382 0.2586 0.4999", "Mo": "0.7684 0.4893 0.7504", "O": "0.8587 0.8420 0.8662; 0.8815 0.8547 0.6228; 0.8659 0.8580 0.3764; 0.8731 0.8447 0.1320; 0.9296 0.5773 0.8091; 0.8092 0.5837 0.5893; 0.9267 0.5923 0.3273; 0.8166 0.5886 0.0701; 0.8496 0.3648 0.8659; 0.8898 0.3567 0.6233; 0.8678 0.3568 0.3743; 0.8847 0.3572 0.1212; 0.9209 0.0994 0.8017; 0.8152 0.0867 0.5646; 0.9325 0.0923 0.3209; 0.8046 0.0983 0.0809; 0.6146 0.8792 0.8759; 0.6319 0.9103 0.6242; 0.6158 0.8890 0.3770; 0.6324 0.8963 0.1254; 0.6910 0.6274 0.8195; 0.5763 0.6831 0.5861; 0.6760 0.6493 0.3342; 0.5708 0.6590 0.0693; 0.6112 0.3923 0.8725; 0.6582 0.3876 0.6400; 0.6274 0.3804 0.3658; 0.6317 0.3935 0.1222; 0.6744 0.1506 0.8278; 0.5642 0.1695 0.5686; 0.6775 0.1495 0.3257; 0.5596 0.1610 0.0702; 0.3626 0.8579 0.8754; 0.3836 0.8613 0.6258; 0.3644 0.8561 0.3757; 0.3882 0.8562 0.1228; 0.4348 0.5939 0.8213; 0.3069 0.6027 0.5840; 0.4249 0.5970 0.2986; 0.3145 0.5873 0.0632; 0.3647 0.3580 0.8768; 0.3775 0.3477 0.6315; 0.3619 0.3512 0.3678; 0.3830 0.3559 0.1238; 0.4293 0.0894 0.8209; 0.3165 0.0894 0.5702; 0.4331 0.0884 0.3203; 0.3148 0.0884 0.0711; 0.1234 0.8780 0.8620; 0.1310 0.8920 0.6209; 0.1120 0.8931 0.3732; 0.1453 0.8778 0.1315; 0.1723 0.6450 0.8265; 0.0583 0.6600 0.5683; 0.1771 0.6547 0.3254; 0.0607 0.6593 0.0696; 0.1104 0.3851 0.8761; 0.1357 0.3944 0.6243; 0.1160 0.3931 0.3771; 0.1333 0.4056 0.1249; 0.1756 0.1489 0.8307; 0.0697 0.1585 0.5708; 0.1825 0.1556 0.3249; 0.0763 0.1780 0.0850"}}, "run_times": ["one phase's search with PET-MAD, and its r²SCAN+rVV10 relaxations in our DFT code, 6 runs (96 atoms): 231 to 503 s each on 8 vCPUs (Intel Xeon).", "r²SCAN+rVV10 relaxations and responses to fields and strains, for 3 phases, in our DFT code (96 atoms): 2,831 s on 16 vCPUs (AMD EPYC).", "the phases relaxed again in r²SCAN, in our DFT code, with steps from PET-MAD (96 atoms): 377 s on 8 vCPUs (Intel Xeon).", "r²SCAN relaxations and responses to fields and strains, for 3 phases, in our DFT code (96 atoms): 3,064 s on 16 vCPUs (Intel Xeon).", "the phases relaxed again in PBEsol, in our DFT code, with steps from PET-MAD (96 atoms): 207 s on 8 vCPUs (Intel Xeon).", "PBEsol relaxations and responses to fields and strains, for 3 phases, in our DFT code (96 atoms): 1,727 s on 16 vCPUs (Intel Xeon).", "the phases relaxed again in LDA, in our DFT code, with steps from PET-MAD (96 atoms): 282 s on 8 vCPUs (Intel Xeon).", "LDA relaxations and responses to fields and strains, for 3 phases, in our DFT code (96 atoms): 3,405 s on 16 vCPUs (Intel Xeon).", "HSE06 relaxations and responses to fields and strains, for 3 phases, in our DFT code (96 atoms): 21,463 s on 16 vCPUs (Intel Xeon 6975P-C)."]}